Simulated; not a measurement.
{"series": "H₂ splitting across the bonds of amorphous GeS₂", "what_changes": "the bond", "about": "These values are gathered from the members' own records, and the series may have further members that aren't given here. A pair of members is compared in the methods that have both. The methods disagree on it if two put it in opposite orders, each by more than any stated margin, and it's otherwise too close to tell if one is within that margin. Signs are counted likewise. A percentage is null where the mean size is within the margin. Agreement between methods doesn't show that they're right.", "quantities": [{"quantity": "the lowest top over the free gas, in eV", "methods_and_checks": ["Plane-wave PAW DFT in VASP 6.6.1, at Γ, in periodic amorphous cells with no surface, which a learned potential quenched or annealed and DFT relaxed. The learned potential PET-MAD searched the bonds, and r²SCAN+rVV10 repeated a few. The other methods are single points at its structures. A molecule H–Y splits across a bond M–X, to give M–Y and X–H. It reacts, with no second one to help it, and energies have no zero-point term. A top is a path's highest saddle, and its barrier counts from the lowest minimum found before it, inside the film. A lowest value is among the few bonds that DFT repeated, and a typical one is a mean over about three near the potential's median. Energies over the free gas include the strain of making room in a cell of fixed volume, which a surface would spare, and which can outweigh the bonds' own energies in a dense film or for a large molecule. At a metal, Y usually ends among several cations, of which M is only one and needn't be the nearest, so a film's different bonds can give much the same products. In a silicate X may have no second Si, so that the reaction there cuts no bridge between two Si. These reactions missed our thin check against measurements: the lowest energies of reaction were about 1.1 eV (530%) too low, the measured ones lay between our lowest and typical ones, and one of three orders was wrong. In small molecules all four functionals put such tops about 0.2 eV (15%) under CCSD(T)'s, so their agreement doesn't bound the error. A typical value is also unsure by about 0.2 eV (11 to 27%), from the choice of bonds. In films with a metal, a harder search moved values by up to 0.4 eV (about half their size), and a large molecule's typical ones by far more."], "members": [{"member": "Ge–S", "note": "The path's stretches weren't all joined by saddles' own descents, so it may have a further hump.", "r²SCAN+rVV10": 0.58, "r²SCAN": 0.68, "rev-vdW-DF2": 0.61, "PBE0-D3(BJ)": 0.56}, {"member": "S–S", "r²SCAN+rVV10": 2.01, "r²SCAN": 2.07, "rev-vdW-DF2": 1.9, "PBE0-D3(BJ)": 2.09}], "agreement": {"margin": 0.1, "all methods": {"on_each_member's_sign": {"agree": 2, "disagree": 0}, "on_each_pair's_order": {"agree": 1, "disagree": 0}}, "r²SCAN against r²SCAN+rVV10": {"on_each_member's_sign": {"agree": 2, "disagree": 0}, "on_each_pair's_order": {"agree": 1, "disagree": 0}, "mean_difference": 0.08, "mean_absolute_difference_as_percent_of_the_mean_size": 6.2, "mean_absolute_difference_in_changes_between_members_as_percent_of_their_mean_size": 2.8}, "rev-vdW-DF2 against r²SCAN+rVV10": {"on_each_member's_sign": {"agree": 2, "disagree": 0}, "on_each_pair's_order": {"agree": 1, "disagree": 0}, "mean_difference": -0.04, "mean_absolute_difference_as_percent_of_the_mean_size": 5.4, "mean_absolute_difference_in_changes_between_members_as_percent_of_their_mean_size": 9.8}, "PBE0-D3(BJ) against r²SCAN+rVV10": {"on_each_member's_sign": {"agree": 2, "disagree": 0}, "on_each_pair's_order": {"agree": 1, "disagree": 0}, "mean_difference": 0.03, "mean_absolute_difference_as_percent_of_the_mean_size": 3.9, "mean_absolute_difference_in_changes_between_members_as_percent_of_their_mean_size": 7.0}}}, {"quantity": "the barrier at the bond with the lowest top, in eV", "methods_and_checks": ["Plane-wave PAW DFT in VASP 6.6.1, at Γ, in periodic amorphous cells with no surface, which a learned potential quenched or annealed and DFT relaxed. The learned potential PET-MAD searched the bonds, and r²SCAN+rVV10 repeated a few. The other methods are single points at its structures. A molecule H–Y splits across a bond M–X, to give M–Y and X–H. It reacts, with no second one to help it, and energies have no zero-point term. A top is a path's highest saddle, and its barrier counts from the lowest minimum found before it, inside the film. A lowest value is among the few bonds that DFT repeated, and a typical one is a mean over about three near the potential's median. Energies over the free gas include the strain of making room in a cell of fixed volume, which a surface would spare, and which can outweigh the bonds' own energies in a dense film or for a large molecule. At a metal, Y usually ends among several cations, of which M is only one and needn't be the nearest, so a film's different bonds can give much the same products. In a silicate X may have no second Si, so that the reaction there cuts no bridge between two Si. These reactions missed our thin check against measurements: the lowest energies of reaction were about 1.1 eV (530%) too low, the measured ones lay between our lowest and typical ones, and one of three orders was wrong. In small molecules all four functionals put such tops about 0.2 eV (15%) under CCSD(T)'s, so their agreement doesn't bound the error. A typical value is also unsure by about 0.2 eV (11 to 27%), from the choice of bonds. In films with a metal, a harder search moved values by up to 0.4 eV (about half their size), and a large molecule's typical ones by far more."], "members": [{"member": "Ge–S", "note": "The path's stretches weren't all joined by saddles' own descents, so it may have a further hump.", "r²SCAN+rVV10": 0.62, "r²SCAN": 0.63, "rev-vdW-DF2": 0.66, "PBE0-D3(BJ)": 0.64}, {"member": "S–S", "r²SCAN+rVV10": 2.11, "r²SCAN": 2.08, "rev-vdW-DF2": 1.99, "PBE0-D3(BJ)": 2.24}], "agreement": {"margin": 0.1, "all methods": {"on_each_member's_sign": {"agree": 2, "disagree": 0}, "on_each_pair's_order": {"agree": 1, "disagree": 0}}, "r²SCAN against r²SCAN+rVV10": {"on_each_member's_sign": {"agree": 2, "disagree": 0}, "on_each_pair's_order": {"agree": 1, "disagree": 0}, "mean_difference": -0.01, "mean_absolute_difference_as_percent_of_the_mean_size": 1.5, "mean_absolute_difference_in_changes_between_members_as_percent_of_their_mean_size": 2.7}, "rev-vdW-DF2 against r²SCAN+rVV10": {"on_each_member's_sign": {"agree": 2, "disagree": 0}, "on_each_pair's_order": {"agree": 1, "disagree": 0}, "mean_difference": -0.04, "mean_absolute_difference_as_percent_of_the_mean_size": 5.9, "mean_absolute_difference_in_changes_between_members_as_percent_of_their_mean_size": 10.7}, "PBE0-D3(BJ) against r²SCAN+rVV10": {"on_each_member's_sign": {"agree": 2, "disagree": 0}, "on_each_pair's_order": {"agree": 1, "disagree": 0}, "mean_difference": 0.075, "mean_absolute_difference_as_percent_of_the_mean_size": 5.5, "mean_absolute_difference_in_changes_between_members_as_percent_of_their_mean_size": 7.4}}}, {"quantity": "the lowest energy of reaction, in eV", "methods_and_checks": ["Plane-wave PAW DFT in VASP 6.6.1, at Γ, in periodic amorphous cells with no surface, which a learned potential quenched or annealed and DFT relaxed. The learned potential PET-MAD searched the bonds, and r²SCAN+rVV10 repeated a few. The other methods are single points at its structures. A molecule H–Y splits across a bond M–X, to give M–Y and X–H. It reacts, with no second one to help it, and energies have no zero-point term. A top is a path's highest saddle, and its barrier counts from the lowest minimum found before it, inside the film. A lowest value is among the few bonds that DFT repeated, and a typical one is a mean over about three near the potential's median. Energies over the free gas include the strain of making room in a cell of fixed volume, which a surface would spare, and which can outweigh the bonds' own energies in a dense film or for a large molecule. At a metal, Y usually ends among several cations, of which M is only one and needn't be the nearest, so a film's different bonds can give much the same products. In a silicate X may have no second Si, so that the reaction there cuts no bridge between two Si. These reactions missed our thin check against measurements: the lowest energies of reaction were about 1.1 eV (530%) too low, the measured ones lay between our lowest and typical ones, and one of three orders was wrong. In small molecules all four functionals put such tops about 0.2 eV (15%) under CCSD(T)'s, so their agreement doesn't bound the error. A typical value is also unsure by about 0.2 eV (11 to 27%), from the choice of bonds. In films with a metal, a harder search moved values by up to 0.4 eV (about half their size), and a large molecule's typical ones by far more."], "members": [{"member": "Ge–S", "note": "M and X stay bonded.", "r²SCAN+rVV10": -0.63, "r²SCAN": -0.55, "rev-vdW-DF2": -0.48, "PBE0-D3(BJ)": -0.72}, {"member": "S–S", "r²SCAN+rVV10": -1.18, "r²SCAN": -1.12, "rev-vdW-DF2": -0.93, "PBE0-D3(BJ)": -1.3}], "agreement": {"margin": 0.1, "all methods": {"on_each_member's_sign": {"agree": 2, "disagree": 0}, "on_each_pair's_order": {"agree": 1, "disagree": 0}}, "r²SCAN against r²SCAN+rVV10": {"on_each_member's_sign": {"agree": 2, "disagree": 0}, "on_each_pair's_order": {"agree": 1, "disagree": 0}, "mean_difference": 0.07, "mean_absolute_difference_as_percent_of_the_mean_size": 7.7, "mean_absolute_difference_in_changes_between_members_as_percent_of_their_mean_size": 3.6}, "rev-vdW-DF2 against r²SCAN+rVV10": {"on_each_member's_sign": {"agree": 2, "disagree": 0}, "on_each_pair's_order": {"agree": 1, "disagree": 0}, "mean_difference": 0.2, "mean_absolute_difference_as_percent_of_the_mean_size": 22.1, "mean_absolute_difference_in_changes_between_members_as_percent_of_their_mean_size": 18.2}, "PBE0-D3(BJ) against r²SCAN+rVV10": {"on_each_member's_sign": {"agree": 2, "disagree": 0}, "on_each_pair's_order": {"agree": 1, "disagree": 0}, "mean_difference": -0.105, "mean_absolute_difference_as_percent_of_the_mean_size": 11.6, "mean_absolute_difference_in_changes_between_members_as_percent_of_their_mean_size": 5.5}}}, {"quantity": "a typical top over the free gas, in eV", "methods_and_checks": ["Plane-wave PAW DFT in VASP 6.6.1, at Γ, in periodic amorphous cells with no surface, which a learned potential quenched or annealed and DFT relaxed. The learned potential PET-MAD searched the bonds, and r²SCAN+rVV10 repeated a few. The other methods are single points at its structures. A molecule H–Y splits across a bond M–X, to give M–Y and X–H. It reacts, with no second one to help it, and energies have no zero-point term. A top is a path's highest saddle, and its barrier counts from the lowest minimum found before it, inside the film. A lowest value is among the few bonds that DFT repeated, and a typical one is a mean over about three near the potential's median. Energies over the free gas include the strain of making room in a cell of fixed volume, which a surface would spare, and which can outweigh the bonds' own energies in a dense film or for a large molecule. At a metal, Y usually ends among several cations, of which M is only one and needn't be the nearest, so a film's different bonds can give much the same products. In a silicate X may have no second Si, so that the reaction there cuts no bridge between two Si. These reactions missed our thin check against measurements: the lowest energies of reaction were about 1.1 eV (530%) too low, the measured ones lay between our lowest and typical ones, and one of three orders was wrong. In small molecules all four functionals put such tops about 0.2 eV (15%) under CCSD(T)'s, so their agreement doesn't bound the error. A typical value is also unsure by about 0.2 eV (11 to 27%), from the choice of bonds. In films with a metal, a harder search moved values by up to 0.4 eV (about half their size), and a large molecule's typical ones by far more."], "members": [{"member": "Ge–S", "note": "It's over 3 bonds.", "r²SCAN+rVV10": 2.03, "r²SCAN": 2.13, "rev-vdW-DF2": 1.93, "PBE0-D3(BJ)": 2.06}, {"member": "S–S", "note": "It's over 2 bonds. The potential found a path of this reaction's own at only 6 of 26 random bonds. A doubt at one of them: With the gas taken from the path's start, the film relaxes to a form 0.17 eV over its first, so energies over the bare film may be too high by as much, and the barrier off by as much.", "r²SCAN+rVV10": 2.06, "r²SCAN": 2.14, "rev-vdW-DF2": 1.93, "PBE0-D3(BJ)": 2.16}], "agreement": {"margin": 0.1, "all methods": {"on_each_member's_sign": {"agree": 2, "disagree": 0}, "on_each_pair's_order": {"agree": 0, "disagree": 0, "too_close_to_tell": 1}}, "r²SCAN against r²SCAN+rVV10": {"on_each_member's_sign": {"agree": 2, "disagree": 0}, "on_each_pair's_order": {"agree": 0, "disagree": 0, "too_close_to_tell": 1}, "mean_difference": 0.09, "mean_absolute_difference_as_percent_of_the_mean_size": 4.4, "mean_absolute_difference_in_changes_between_members_as_percent_of_their_mean_size": null}, "rev-vdW-DF2 against r²SCAN+rVV10": {"on_each_member's_sign": {"agree": 2, "disagree": 0}, "on_each_pair's_order": {"agree": 0, "disagree": 0, "too_close_to_tell": 1}, "mean_difference": -0.115, "mean_absolute_difference_as_percent_of_the_mean_size": 5.6, "mean_absolute_difference_in_changes_between_members_as_percent_of_their_mean_size": null}, "PBE0-D3(BJ) against r²SCAN+rVV10": {"on_each_member's_sign": {"agree": 2, "disagree": 0}, "on_each_pair's_order": {"agree": 0, "disagree": 0, "too_close_to_tell": 1}, "mean_difference": 0.065, "mean_absolute_difference_as_percent_of_the_mean_size": 3.2, "mean_absolute_difference_in_changes_between_members_as_percent_of_their_mean_size": null}}}, {"quantity": "a typical barrier, in eV", "methods_and_checks": ["Plane-wave PAW DFT in VASP 6.6.1, at Γ, in periodic amorphous cells with no surface, which a learned potential quenched or annealed and DFT relaxed. The learned potential PET-MAD searched the bonds, and r²SCAN+rVV10 repeated a few. The other methods are single points at its structures. A molecule H–Y splits across a bond M–X, to give M–Y and X–H. It reacts, with no second one to help it, and energies have no zero-point term. A top is a path's highest saddle, and its barrier counts from the lowest minimum found before it, inside the film. A lowest value is among the few bonds that DFT repeated, and a typical one is a mean over about three near the potential's median. Energies over the free gas include the strain of making room in a cell of fixed volume, which a surface would spare, and which can outweigh the bonds' own energies in a dense film or for a large molecule. At a metal, Y usually ends among several cations, of which M is only one and needn't be the nearest, so a film's different bonds can give much the same products. In a silicate X may have no second Si, so that the reaction there cuts no bridge between two Si. These reactions missed our thin check against measurements: the lowest energies of reaction were about 1.1 eV (530%) too low, the measured ones lay between our lowest and typical ones, and one of three orders was wrong. In small molecules all four functionals put such tops about 0.2 eV (15%) under CCSD(T)'s, so their agreement doesn't bound the error. A typical value is also unsure by about 0.2 eV (11 to 27%), from the choice of bonds. In films with a metal, a harder search moved values by up to 0.4 eV (about half their size), and a large molecule's typical ones by far more."], "members": [{"member": "Ge–S", "note": "It's over 3 bonds.", "r²SCAN+rVV10": 2.0, "r²SCAN": 2.01, "rev-vdW-DF2": 1.89, "PBE0-D3(BJ)": 2.06}, {"member": "S–S", "note": "It's over 2 bonds. The potential found a path of this reaction's own at only 6 of 26 random bonds. A doubt at one of them: With the gas taken from the path's start, the film relaxes to a form 0.17 eV over its first, so energies over the bare film may be too high by as much, and the barrier off by as much.", "r²SCAN+rVV10": 2.03, "r²SCAN": 2.02, "rev-vdW-DF2": 1.91, "PBE0-D3(BJ)": 2.16}], "agreement": {"margin": 0.1, "all methods": {"on_each_member's_sign": {"agree": 2, "disagree": 0}, "on_each_pair's_order": {"agree": 0, "disagree": 0, "too_close_to_tell": 1}}, "r²SCAN against r²SCAN+rVV10": {"on_each_member's_sign": {"agree": 2, "disagree": 0}, "on_each_pair's_order": {"agree": 0, "disagree": 0, "too_close_to_tell": 1}, "mean_difference": 0.0, "mean_absolute_difference_as_percent_of_the_mean_size": 0.5, "mean_absolute_difference_in_changes_between_members_as_percent_of_their_mean_size": null}, "rev-vdW-DF2 against r²SCAN+rVV10": {"on_each_member's_sign": {"agree": 2, "disagree": 0}, "on_each_pair's_order": {"agree": 0, "disagree": 0, "too_close_to_tell": 1}, "mean_difference": -0.115, "mean_absolute_difference_as_percent_of_the_mean_size": 5.7, "mean_absolute_difference_in_changes_between_members_as_percent_of_their_mean_size": null}, "PBE0-D3(BJ) against r²SCAN+rVV10": {"on_each_member's_sign": {"agree": 2, "disagree": 0}, "on_each_pair's_order": {"agree": 0, "disagree": 0, "too_close_to_tell": 1}, "mean_difference": 0.095, "mean_absolute_difference_as_percent_of_the_mean_size": 4.7, "mean_absolute_difference_in_changes_between_members_as_percent_of_their_mean_size": null}}}, {"quantity": "a typical energy of reaction, in eV", "methods_and_checks": ["Plane-wave PAW DFT in VASP 6.6.1, at Γ, in periodic amorphous cells with no surface, which a learned potential quenched or annealed and DFT relaxed. The learned potential PET-MAD searched the bonds, and r²SCAN+rVV10 repeated a few. The other methods are single points at its structures. A molecule H–Y splits across a bond M–X, to give M–Y and X–H. It reacts, with no second one to help it, and energies have no zero-point term. A top is a path's highest saddle, and its barrier counts from the lowest minimum found before it, inside the film. A lowest value is among the few bonds that DFT repeated, and a typical one is a mean over about three near the potential's median. Energies over the free gas include the strain of making room in a cell of fixed volume, which a surface would spare, and which can outweigh the bonds' own energies in a dense film or for a large molecule. At a metal, Y usually ends among several cations, of which M is only one and needn't be the nearest, so a film's different bonds can give much the same products. In a silicate X may have no second Si, so that the reaction there cuts no bridge between two Si. These reactions missed our thin check against measurements: the lowest energies of reaction were about 1.1 eV (530%) too low, the measured ones lay between our lowest and typical ones, and one of three orders was wrong. In small molecules all four functionals put such tops about 0.2 eV (15%) under CCSD(T)'s, so their agreement doesn't bound the error. A typical value is also unsure by about 0.2 eV (11 to 27%), from the choice of bonds. In films with a metal, a harder search moved values by up to 0.4 eV (about half their size), and a large molecule's typical ones by far more."], "members": [{"member": "Ge–S", "note": "It's over 3 bonds.", "r²SCAN+rVV10": 0.39, "r²SCAN": 0.47, "rev-vdW-DF2": 0.45, "PBE0-D3(BJ)": 0.31}, {"member": "S–S", "note": "It's over 2 bonds. The potential found a path of this reaction's own at only 6 of 26 random bonds. A doubt at one of them: With the gas taken from the path's start, the film relaxes to a form 0.17 eV over its first, so energies over the bare film may be too high by as much, and the barrier off by as much.", "r²SCAN+rVV10": -0.82, "r²SCAN": -0.75, "rev-vdW-DF2": -0.62, "PBE0-D3(BJ)": -0.95}], "agreement": {"margin": 0.1, "all methods": {"on_each_member's_sign": {"agree": 2, "disagree": 0}, "on_each_pair's_order": {"agree": 1, "disagree": 0}}, "r²SCAN against r²SCAN+rVV10": {"on_each_member's_sign": {"agree": 2, "disagree": 0}, "on_each_pair's_order": {"agree": 1, "disagree": 0}, "mean_difference": 0.075, "mean_absolute_difference_as_percent_of_the_mean_size": 12.4, "mean_absolute_difference_in_changes_between_members_as_percent_of_their_mean_size": 0.8}, "rev-vdW-DF2 against r²SCAN+rVV10": {"on_each_member's_sign": {"agree": 2, "disagree": 0}, "on_each_pair's_order": {"agree": 1, "disagree": 0}, "mean_difference": 0.13, "mean_absolute_difference_as_percent_of_the_mean_size": 21.5, "mean_absolute_difference_in_changes_between_members_as_percent_of_their_mean_size": 11.6}, "PBE0-D3(BJ) against r²SCAN+rVV10": {"on_each_member's_sign": {"agree": 2, "disagree": 0}, "on_each_pair's_order": {"agree": 1, "disagree": 0}, "mean_difference": -0.105, "mean_absolute_difference_as_percent_of_the_mean_size": 17.4, "mean_absolute_difference_in_changes_between_members_as_percent_of_their_mean_size": 4.1}}}]}